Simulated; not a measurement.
{"formula": "HfCr2Al5", "space_group": "I4/mmm", "property": "relaxed structure and formation energy", "method": {"name": "r²SCAN", "program": "dft", "known_error": "On magnetic metals in our tests, it missed measured formation enthalpies by 0.08 eV per atom and volumes by 2% on average. Its competing phases and elements may have used any of our builds. Put on one zero, their energies agreed within 0.13 meV per atom in nine of ten, but about one magnetic run in fifty ended in another state."}, "notes": ["A learned potential took the relaxation's first steps, and DFT finished it. No distortion of lower symmetry was looked for, except any that an order of spins or orbitals brings, so the crystal may be unstable against one.", "The values with spin–orbit coupling rest on a further run, with no atom moved and the spins started along c. All the others leave it out.", "The hull is built from a list of measured and predicted phases of these elements, in the same method. Most of those were relaxed by a learned potential and then loosely by DFT, which in a few left the potential's cell as it was.", "In our tests the cohesive energies of 22 transition metals missed by 0.4 eV per atom on average, and a compound carries its elements' errors in proportion.", "The states at the Fermi level are averaged over about 0.1 eV.", "A label such as Al1 counts that element's sites, in the structure's order.", "The formation energy is relative to hcp Hf, antiferromagnetic bcc Cr and fcc Al.", "Our list of phases has no other structure of this formula, so none was compared.", "r²SCAN puts the magnetic metals Cr, Fe and Co too low in energy beside many of their compounds, so one that has been made can seem unstable, most of all where that element is among its competing phases. In our tests, the formation energies of CoSb, Co₂P, Zr₂Co, HfCo₂, FeGe, FeSi and Cr₃Si lay about 0.1 to 0.2 eV per atom above measured ones, but those of Pt's alloys with Cr or Fe (CrPt₃, FePt, FePt₃ and Fe₃Pt) lay about as far below.", "r²SCAN can give a metal moments that are too large, or that the real one lacks, and can choose the wrong order."], "values": {"formation_energy_eV_per_atom": -0.28, "energy_above_hull_meV_per_atom": 55, "cohesive_energy_eV_per_atom": 4.19, "band_gap_eV": 0.0, "states_at_fermi_level_per_eV_per_atom": 0.41, "unenhanced_sommerfeld_coefficient_mJ_per_K2_per_mol_of_atoms": 0.98, "density_g_per_cm3": 5.53, "volume_Å3_per_atom": 15.68, "magnetic_order": "antiferromagnetic", "kind_of_order_is_decided_in_this_method": true, "net_moment_μB_per_formula_unit": 0.0, "formation_energy_with_spin_orbit_eV_per_atom": -0.28, "band_gap_with_spin_orbit_eV": 0.0, "states_at_fermi_level_with_spin_orbit_per_eV_per_atom": 0.41, "dimensions_of_bonding": 3, "is_polar": false, "nearest_neighbours_Å": {"Cr–Al": 2.63, "Hf–Al": 2.85}, "neighbours": {"Hf": "12 Al (4 at 2.85 and 8 at 2.91 Å) [cuboctahedron]", "Cr": "8 Al (4 at 2.63 and 4 at 2.74 Å) and 4 Cr at 2.85 Å [cuboctahedron]", "Al1": "4 Hf at 2.85 Å and 8 Al at 2.91 Å [cuboctahedron]", "Al2": "4 Cr (2 at 2.63 and 2 at 2.74 Å), 6 Al (4 at 2.85 and 2 at 2.91 Å) and 2 Hf at 2.91 Å [cuboctahedron]"}, "shortest_distances_of_other_pairs_Å": {"Hf–Cr": 3.78}, "lowest_mixture_of_other_formulas": [{"formula": "CrAl", "space_group": "Pm-3m", "share_of_atoms": 0.5, "formation_energy_eV_per_atom": -0.232, "structure_is_by_analogy": true}, {"formula": "HfAl3", "space_group": "I4/mmm", "share_of_atoms": 0.5, "formation_energy_eV_per_atom": -0.439, "structure_is_from": "the Materials Project"}], "energy_above_that_mixture_meV_per_atom": 55}, "structure": {"cell": {"a": 4.03, "c": 15.448}, "sites": [["Hf", "2a", 0, 0, 0], ["Cr", "4e", 0, 0, 0.2447], ["Al", "2b", 0, 0, 0.5], ["Al", "8g", 0, 0.5, 0.1355]], "relaxed_in": "r²SCAN", "before_relaxation": {"source": "a calculated one from the Alexandria database", "space_group": "C2/m", "cell": {"a": 5.539, "b": 5.76, "c": 8.165, "beta": 109.14}, "sites": [["Hf", "2a", 0, 0, 0], ["Cr", "4i", 0.1972, 0, 0.4859], ["Al", "2b", 0, 0.5, 0], ["Al", "8j", 0.1101, 0.2655, 0.7189]]}}, "notes_on_the_results": {"notes": ["The crystal's relaxation began in space group C2/m with 8 atoms in the primitive cell, and ended within 0.03 Å of the higher symmetry of space group I4/mmm."]}, "run_times": {"relaxation_and_ground_state": ["The learned potential PET-OMat, first guess at the structure, which DFT may not use (8 atoms): 14 s on 4 vCPUs (AMD EPYC).", "r²SCAN single point, 3 runs (8 atoms, spin-polarised): from 13 s (75 k-points) to 32 s (243 k-points, light settings) on 4 vCPUs (Intel Xeon), summing to 66 s.", "r²SCAN single point, 11 runs (spin-polarised, light settings): from 4 s (8 atoms, 300 k-points) to 41 s (32 atoms, 96 k-points) on 16 vCPUs, summing to 2.8 min.", "r²SCAN relaxation, 6 runs (spin-polarised): from 29 s (8 atoms, 405 k-points, 6 steps) to 76 s (16 atoms, 160 k-points, 7 steps) on 16 vCPUs (Intel Xeon), summing to 5.5 min.", "r²SCAN single point with band energies (8 atoms, 845 k-points, bands at 304 k-points, spin-polarised): 43 s on 16 vCPUs (Intel Xeon).", "r²SCAN single point with density of states (8 atoms, 147 k-points, 1,176-point k-mesh for the density of states, spin-polarised): 24 s on 16 vCPUs (Intel Xeon).", "r²SCAN+SOC single point with density of states (8 atoms, 147 k-points, 1,176-point k-mesh for the density of states): 44 s on 16 vCPUs (Intel Xeon).", "Together these used 2.8 vCPU-hours."]}}